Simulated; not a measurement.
{"formula": "Zr4FeIr", "space_group": "I422", "property": "orbital make-up of the electronic states", "method": {"name": "r²SCAN, with Löwdin's projections of the states", "program": "our DFT code", "known_error": "In our tests on 61 crystals, our DFT code and VASP agreed within 0.05 eV on a centre and 1 point on a share nine times in ten, but another choice of orbitals often changes a share by 10 to 60% of itself, and typically moves a centre by 0.1 eV, or by 0.3 for an early metal's d and 0.7 for a metal's p."}, "notes": ["Our DFT code projects the states on free atoms' orbitals, made orthogonal by Löwdin's method, and our own script averages over energy, so counts and shares are approximate.", "A shell's centre is the mean energy of the middle 80% of its filled states, over all its element's atoms, and its marks are the means around their 10% and 90% points. Its count includes its share of the bonds, so a formally empty shell has one too.", "Energies are from the Fermi level, and states are counted down to −12 eV, or −17 for Zr 4d. A shell may have gaps between its marks, so its centre is a mean and needn't be a level. Weight in a distant band can pull a mark far out, and the centre too.", "Densities of states are of both spins, and are converged to about 5%, except beside narrow peaks and in dips. Those at the Fermi level are averaged over about 0.1 eV, so beside a steep edge they take in its tail.", "The rest of the states lies in shells that aren't named, such as most elements' outer s, or in no orbital, as between the atoms. Most metals' empty p shells aren't projected on, so their neighbours' counts and shares take in part of that weight.", "These states are calculated without spin–orbit coupling, which would split Ir 5d.", "The remaining notes are on the crystal's structure and ground state.", "r²SCAN puts the magnetic metals Cr, Fe and Co too low in energy beside many of their compounds, so one that has been made can seem unstable, most of all where that element is among its competing phases.", "r²SCAN can give a metal moments that are too large, or that the real one lacks, and can choose the wrong order."], "structure": {"cell": {"a": 6.419, "c": 5.771}, "sites": [["Zr", "8j", 0.1772, 0.6772, 0.25], ["Fe", "2a", 0, 0, 0], ["Ir", "2b", 0, 0, 0.5]], "relaxed_in": "r²SCAN", "starting_structure": "a calculated one, made by putting other elements into a structure from the Materials Project or the Crystallography Open Database and relaxing it with the learned potential PET-OMat"}, "values": {"filled_shells": {"Zr 4d": {"electrons_per_atom": 3.1, "centre_eV": -1.84, "lower_mark_eV": -4.1, "upper_mark_eV": -0.3}, "Fe 3d": {"electrons_per_atom": 6.9, "centre_eV": -1.88, "lower_mark_eV": -3.2, "upper_mark_eV": -0.6}, "Ir 5d": {"electrons_per_atom": 7.9, "centre_eV": -3.6, "lower_mark_eV": -4.3, "upper_mark_eV": -2.0}}, "states_at_the_fermi_level_per_eV_per_atom": 0.77, "mean_states_per_eV_per_atom_in_ranges_from_the_fermi_level": {"−1.5 to 0 eV": 1.16, "−0.3 to 0 eV": 0.83, "0 to 0.3 eV": 0.97, "0 to 1.5 eV": 1.05}, "shares_at_the_fermi_level_percent": {"Zr 4d": 65, "Fe 3d": 15, "Ir 5d": 5, "the rest": 15}, "states_at_the_fermi_level_per_eV_per_atom_of_its_element": {"Zr 4d": 0.75, "Fe 3d": 0.68, "Ir 5d": 0.24}}, "ground_state": {"method": "r²SCAN", "program": "our DFT code", "energy_above_hull_meV_per_atom": 75, "magnetic_order": "antiferromagnetic"}, "notes_on_the_results": {"notes": ["Within 1.5 eV of the Fermi level the density of states, per eV and atom and averaged over about 0.1 eV, is highest (1.60) at −1.10 eV. It stays above half of that from −2.83 to −0.18 eV, which reaches beyond those 1.5 eV. Within 1.5 eV of the Fermi level it is lowest (0.74) at −0.10 eV."]}, "run_times": {"this_property": ["Our DFT code, r²SCAN single point with density of states (12 atoms, 6×6×6 k-mesh, 1,200-point k-mesh for the density of states, spin-polarised): 2.1 min on 16 vCPUs (AMD EPYC)."]}}